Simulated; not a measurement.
{"formula": "La3Y2In3", "space_group": "Immm", "property": "optical response and colour of a metal", "method": {"name": "r²SCAN", "program": "dft", "known_error": "In our tests on 21 metals, its reflectance near 633 nm missed the measured one by 4 percentage points in the median, but by 19 to 28 in copper, TiN and AuAl₂, and in an earlier test by 38 in VN."}, "notes": ["The spectrum is that of independent particles, without local fields or spin–orbit coupling. The free electrons' damping isn't calculated, but taken as 0.1 eV. The transitions between bands are smeared by 0.1 eV, and their lifetimes, which would smooth peaks and dips, are left out.", "A reflectance is a flat surface's at normal incidence, and the colour is that of its mirror reflection in daylight. They and ε are means over polarisations. The film is free-standing and has that mean ε, and the sunlight is AM1.5G. The sphere is far smaller than the wavelength, and a value for a range is a mean over photon energy.", "r²SCAN misplaces the f levels of La, so the transitions from or to them are unreliable.", "The lowest plasmon is taken as the first energy at which ε₁ rises through zero with an ε₂ under 2, or under 5 if that zero is sharp. The strongest peak of energy loss can lie far higher. Over 8 eV ε₁ often grazes zero, so the plasmon can be many eV wide, and another zero could have counted. Its energy hasn't been tested against measurement."], "values": {"unscreened_plasma_energy_of_free_electrons_eV": 2.54, "least_unscreened_plasma_energy_over_polarisations_eV": 1.62, "polarisation_of_plasmon_and_onset": "along b", "lowest_plasmon_eV": 11.63, "interband_onset_eV": null, "reflectance_percent": {"450 nm": 54, "550 nm": 61, "633 nm": 59, "650 nm": 59}, "permittivity_at_633_nm": {"ε1": -3.5, "ε2": 23}, "interband_ε2": {"0.5 eV": 33, "0.75 eV": 34, "1 eV": 34, "1.25 eV": 33, "1.5 eV": 29, "2 eV": 23, "3 eV": 10, "5 eV": 5.2}, "plasmonic_quality_−ε1/ε2_at_633_nm": 0.15, "colour_CIELAB": {"L*": 82, "a*": -2, "b*": 5, "C*": 5}, "sunlight_absorbed_by_an_opaque_piece_percent": 42, "daylight_through_a_10_nm_film_percent": 23, "width_of_hyperbolic_range_eV": 0.0, "absorption_of_a_small_sphere_in_water_um2_per_um3": {"400 to 700 nm": 18, "700 to 1350 nm": 4.5}, "mean_interband_ε2_from_800_to_2500_nm": 33}, "structure": {"cell": {"a": 3.932, "b": 5.597, "c": 23.033}, "sites": [["La", "2a", 0, 0, 0], ["La", "4j", 0.5, 0, 0.3791], ["Y", "4i", 0, 0, 0.2343], ["In", "2c", 0.5, 0.5, 0], ["In", "4j", 0.5, 0, 0.1262]], "relaxed_in": "r²SCAN", "starting_structure": "a calculated one from the Alexandria database"}, "ground_state": {"method": "r²SCAN", "program": "dft", "energy_above_hull_meV_per_atom": 85, "magnetic_order": "none"}, "notes_on_the_results": {"notes": ["The free electrons' plasma energy is 2.54 eV (2.8 along a, 2.9 along b and 1.6 along c). The plasmon is given for light polarised along b, where the crystal conducts best. That polarisation's ε₁ first rises through zero at 0.53 eV, but with an ε₂ of 42 that is too damped to count as a plasmon. The lowest zero that is sharp, or has little loss, is the plasmon at 11.63 eV.", "For light polarised along b, the ε₂ of the transitions between bands is already over 1 at 0.3 eV, the lowest energy that is looked at, so no onset is given. A clear window, in which it stays under 1 just above the plasmon, is looked for only where the plasmon lies under 5 eV.", "The absorption of a small sphere of it in water has no strong, clear peak between 0.5 and 5 eV, but rises to 94 μm² per μm³ by 5 eV. The sphere's plasmon needs ε₁ near −3.5 and a small ε₂.", "From 1.54 eV to 1.86 eV, ε₁ is negative for one polarisation and positive for another, and that is the widest of several such stretches. But to count as hyperbolic it has to be larger in size than ε₂ in both, and no such range is 0.05 eV wide. Within that stretch it comes nearest at 1.64 eV, where ε is −3.1 + 29i along a, 3.0 + 27i along b and −0.87 + 30i along c."]}, "run_times": {"this_property": ["r²SCAN single point with independent-particle optics (8 atoms, 336 k-points, 84-point k-mesh for the optics, 163 bands, k·p interpolation between the k-points): 2.2 min on 4 vCPUs (AMD EPYC)."]}}